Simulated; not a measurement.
{"formula": "Mg2TiO4", "space_group": "P4_122", "property": "lattice thermal conductivity", "of": {"temperature_K": 300}, "method": {"name": "the phonons' Boltzmann equation with three-phonon, four-phonon and isotope scattering, and wave-like tunnelling between branches, on forces from r²SCAN", "program": "The DFT code, phono3py 4.13 and FourPhonon 1.3, with our own scripts for the force constants", "known_error": "In our test of r²SCAN near 300 K on 44 crystals that are bonded in three dimensions, it lay typically 13% above single crystals' measured values and 50% above polycrystals', and one in ten was off by a factor of 2."}, "notes": ["The crystal is taken as perfectly ordered, and any mixing of its elements on one kind of site, as in a solid solution, would usually lower the conductivity, and greatly if their masses differ widely.", "The conductivity is a mean over directions, for the perfect lattice as it is at 0 K, whether or not that survives to this temperature.", "The force constants were fitted to the forces in 50 randomly displaced supercells, with Born charges found by perturbation theory with r²SCAN.", "The strongest bonds set the cubic forces' share, which says little of a loosely held atom.", "The carriers' medians are weighted by the heat that each mode carries, and that of the free path needn't be the product of the other two. These medians follow whichever modes still carry the heat, so more scattering can raise them.", "Branches are counted from the lowest at each wavevector.", "The phonons' mesh has 245 wavevectors, and a listed mode's share of the heat is that of all its equivalent wavevectors together. The modes nearest Γ also stand for the longer waves that the mesh misses, so their shares, and those of the lowest frequencies, depend on the mesh.", "Tunnelling between branches is in the conductivity, and is left out of the shares of the heat and of the medians. Tunnelling isn't calculated again for any figure in grains, with one isotope or without four-phonon scattering.", "The grains' walls are taken to scatter every phonon.", "Wavevectors q are in the reciprocal axes of the conventional cell.", "The remaining notes are on the crystal's structure and ground state.", "In a wide-gap oxide of Ti, V, Nb, Ta, Mo or W, the gap in r²SCAN is typically 0 to 15% below the measured edge of absorption, by our tests."], "values": {"conductivity_W_per_m_K": 13, "conductivity_by_axis_W_per_m_K": {"a": 13, "b": 13, "c": 13}, "isotopically_pure_conductivity_W_per_m_K": 13, "conductivity_in_100_nm_grains_W_per_m_K": 6.5, "lattice_thermal_diffusivity_mm2_per_s": 4.5, "isochoric_heat_capacity_MJ_per_m3_K": 2.82, "heat_carriers": {"median_free_path_nm": 100, "median_speed_km_per_s": 4.9, "median_lifetime_ps": 17, "percent_of_heat_capacity_that_carries_half_the_heat": 0.42}, "frequency_below_which_heat_is_carried_cm-1": {"50%": 79, "90%": 147}, "percent_of_heat_by_frequency_cm-1": {"0 to 50": 21, "50 to 75": 27, "75 to 100": 19, "100 to 125": 19, "125 to 150": 4, "150 to 175": 3, "175 to 200": 1, "200 to 225": 2, "over 225": 5}, "percent_of_heat_by_branch": {"1": 26, "2": 38, "3": 23, "4": 3, "5": 1, "6": 2, "7 to 84": 8}, "modes_that_carry_the_most_heat": [{"branch": 2, "at": "q = (1/7, 0, 0)", "equivalent_wavevectors": 4, "frequency_cm-1": 44, "speed_km_per_s": 5.4, "lifetime_ps": 83, "percent_of_heat": 8.5}, {"branch": 3, "at": "q = (1/7, 0, 0)", "equivalent_wavevectors": 4, "frequency_cm-1": 71, "speed_km_per_s": 8.7, "lifetime_ps": 26, "percent_of_heat": 6.9}, {"branch": 3, "at": "q = (1/7, 0, 1/5)", "equivalent_wavevectors": 8, "frequency_cm-1": 101, "speed_km_per_s": 8.6, "lifetime_ps": 14, "percent_of_heat": 6.1}, {"branch": 2, "at": "q = (1/7, 1/7, 1/5)", "equivalent_wavevectors": 8, "frequency_cm-1": 74, "speed_km_per_s": 5.2, "lifetime_ps": 29, "percent_of_heat": 4.2}, {"branch": 2, "at": "q = (1/7, 0, 1/5)", "equivalent_wavevectors": 8, "frequency_cm-1": 52, "speed_km_per_s": 4.7, "lifetime_ps": 29, "percent_of_heat": 3.8}, {"branch": 2, "at": "q = (0, 0, 1/5)", "equivalent_wavevectors": 2, "frequency_cm-1": 43, "speed_km_per_s": 5.3, "lifetime_ps": 74, "percent_of_heat": 3.6}, {"branch": 1, "at": "q = (0, 0, 1/5)", "equivalent_wavevectors": 2, "frequency_cm-1": 42, "speed_km_per_s": 5.2, "lifetime_ps": 71, "percent_of_heat": 3.4}, {"branch": 2, "at": "q = (1/7, 1/7, 0)", "equivalent_wavevectors": 4, "frequency_cm-1": 61, "speed_km_per_s": 5.0, "lifetime_ps": 43, "percent_of_heat": 3.3}], "heat_capacity_weighted_anharmonic_linewidth_percent_of_frequency": 1.7, "cubic_forces_at_classical_thermal_displacements_percent_of_harmonic": 15, "four_phonon_percent_of_heat_carrying_phonons_scattering": 3, "tunnelling_percent_of_conductivity": 6}, "structure": {"cell": {"a": 5.978, "c": 8.395}, "sites": [["Mg", "4a", 0, 0.2484, 0], ["Mg", "4c", 0.2521, 0.2521, 0.375], ["Ti", "4b", 0.5, 0.2365, 0], ["O", "8d", 0.0265, 0.2627, 0.7523], ["O", "8d", 0.2607, 0.4831, 0.9834]], "relaxed_in": "r²SCAN", "starting_structure": "a calculated one from the Materials Cloud three-dimensional crystals database, as copied in the data set Massive Atomic Diversity"}, "ground_state": {"method": "r²SCAN", "program": "dft", "energy_above_hull_meV_per_atom": 5, "magnetic_order": "none"}, "notes_on_the_results": {"notes": ["The conductivity would be 3% higher without four-phonon scattering, and unchanged in the relaxation-time approximation.", "Our own correction for the longest sound waves, which phono3py's mesh samples poorly, gives 20% of the conductivity.", "A separate calculation of its harmonic spectrum, by frozen waves, found no imaginary mode at its own wavevectors."]}, "run_times": {"this_property": ["Drawing of randomly displaced supercells: 2 s on 4 vCPUs (AMD EPYC).", "r²SCAN single point, 54 runs: from 9 s (84 atoms, 4 k-points) to 81 s (140 atoms, 6 k-points) on 16 vCPUs, summing to 26 min.", "r²SCAN DFPT permittivity and Born charges with their ground state (28 atoms, 36 k-points): 3.6 min on 16 vCPUs (Intel Xeon).", "phono3py and FourPhonon, phonon Boltzmann transport with three-phonon scattering and randomly sampled four-phonon processes, after a fit of force constants to given forces (28 atoms, 245 three-phonon q-points): 5.0 min on 16 vCPUs (Intel Xeon).", "Together these used 9.3 vCPU-hours."]}}